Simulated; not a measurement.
{"formula": "RbYZnS3", "space_group": "Cmcm", "property": "relaxed structure and formation energy", "method": {"name": "r²SCAN+rVV10", "program": "dft"}, "notes": ["A learned potential took the relaxation's first steps, and DFT finished it. No distortion of lower symmetry was looked for, except any that an order of spins or orbitals brings, so the crystal may be unstable against one.", "The hull is built from a list of measured and predicted phases of these elements, in the same method. Most of those were relaxed by a learned potential and then loosely by DFT, which in a few left the potential's cell as it was.", "In our tests the cohesive energies of 22 transition metals missed by 0.4 eV per atom on average, and a compound carries its elements' errors in proportion.", "A label such as S1 counts that element's sites, in the structure's order.", "Our list of phases has no other structure of this formula, so none was compared.", "The gap in r²SCAN+rVV10 is typically 20 to 30% too narrow, by our tests."], "structure": {"cell": {"a": 3.975, "b": 14.489, "c": 10.507}, "sites": [["Rb", "4c", 0, 0.2591, 0.25], ["Y", "4a", 0, 0, 0], ["Zn", "4c", 0, 0.5404, 0.25], ["S", "4c", 0, 0.944, 0.25], ["S", "8f", 0, 0.3782, 0.5625]], "relaxed_in": "r²SCAN+rVV10", "before_relaxation": {"source": "a calculated one, made by putting other elements into a structure from the Materials Project or the Crystallography Open Database and relaxing it with the learned potential PET-OMat", "space_group": "Cmcm", "cell": {"a": 4.007, "b": 14.97, "c": 10.594}, "sites": [["Rb", "4c", 0, 0.2575, 0.25], ["Y", "4a", 0, 0, 0], ["Zn", "4c", 0, 0.5374, 0.25], ["S", "4c", 0, 0.9431, 0.25], ["S", "8f", 0, 0.3825, 0.5632]]}}, "values": {"formation_energy_eV_per_atom": -1.771, "energy_above_hull_meV_per_atom": 8, "cohesive_energy_eV_per_atom": 4.45, "band_gap_eV": 3.01, "gap_is_direct": false, "least_direct_gap_eV": 3.11, "density_g_per_cm3": 3.69, "volume_Å3_per_atom": 25.21, "magnetic_order": "none", "dimensions_of_bonding": 3, "is_polar": false, "nearest_neighbours_Å": {"Zn–S": 2.3, "Y–S": 2.74, "Rb–S": 3.34}, "neighbours": {"Rb": "8 S (2 at 3.34, 4 at 3.43 and 2 at 3.71 Å)", "Y": "6 S (4 at 2.74 and 2 at 2.75 Å) [YS₆ octahedron, angles 87 to 93°]", "Zn": "4 S (2 at 2.30 and 2 at 2.43 Å) [ZnS₄ tetrahedron, angles 107 to 118°]", "S1": "2 Zn at 2.43 Å (110° apart), 2 Y at 2.75 Å and 2 Rb at 3.34 Å", "S2": "1 Zn at 2.30 Å, 2 Y at 2.74 Å and 3 Rb (2 at 3.43 and 1 at 3.71 Å)"}, "shortest_distances_of_other_pairs_Å": {"Y–Zn": 3.35, "Rb–Zn": 3.74, "Rb–Rb": 3.97, "Y–Y": 3.97, "Zn–Zn": 3.97}, "lowest_mixture_of_other_formulas": [{"formula": "RbYS2", "space_group": "R-3m", "share_of_atoms": 0.667, "formation_energy_eV_per_atom": -2.182, "structure_is_from": "the Materials Project"}, {"formula": "ZnS", "space_group": "F-43m", "share_of_atoms": 0.333, "formation_energy_eV_per_atom": -0.973, "structure_is_from": "the Materials Project"}], "energy_above_that_mixture_meV_per_atom": 8}, "notes_on_the_results": {"notes": ["Through its 6 S, Y shares edges with 2 Y and 4 Zn, and corners with 2 Y (Y–S–Y 146°). Through its 4 S, Zn shares edges with 4 Y, and corners with 2 Zn (Zn–S–Zn 110°). That count leaves out Rb.", "The formation energy is relative to bcc Rb, hcp Y (ferromagnetic in r²SCAN+rVV10, unlike the real metal; the moments lower that metal by about 40 meV per Y atom), hcp Zn and orthorhombic S₈.", "No moments survive from a start with parallel spins.", "The band gap is indirect, from Γ to the zone-boundary point k = (0, 1, 0). The least direct gap lies at the zone-boundary point k = (0, 1, 0). Here k is in the reciprocal axes of the conventional cell."], "on_the_method": {"known_error": "On compounds with a large volume per atom in our tests, it missed measured formation enthalpies by 0.06 eV per atom and volumes by 1.7% on average. Its competing phases and elements may have used any of our builds. Put on one zero, their energies agreed within 0.13 meV per atom in nine of ten, but about one magnetic run in fifty ended in another state."}}, "run_times": {"relaxation_and_ground_state": ["r²SCAN+rVV10 single point, 2 runs (12 atoms): 19 s (48 k-points, spin-polarised) and 22 s (144 k-points) on 4 vCPUs (Intel Xeon).", "r²SCAN+rVV10 relaxation (12 atoms, 48 k-points, 6 steps): 10 s on 16 vCPUs (Intel Xeon).", "r²SCAN+rVV10 single point with band energies (12 atoms, 48 k-points, bands at 66 k-points): 12 s on 16 vCPUs (Intel Xeon).", "r²SCAN+rVV10 single point with band energies (12 atoms, 48 k-points, bands at 16 k-points): 12 s on 4 vCPUs (Intel Xeon).", "Together these used 9.4 vCPU-minutes."]}}